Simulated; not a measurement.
{"formula": "CuMnO2", "space_group": "C2/m", "property": "the elastic constants, and the bulk, shear and Young's moduli, in a hybrid", "method": {"name": "small strains in a hybrid, starting from the crystal as relaxed in HSEsol", "program": "dft", "run_in": "HSEsol", "as_run": ["The DFT code strained the relaxed crystal in HSEsol. Its stresses aren't corrected for its coarse k-mesh, since r²SCAN may not hold this insulator's state."], "by_quantity": ["bulk modulus: HSEsol, Hill's mean"], "in_general": "The crystal is strained slightly along each independent direction, in the hybrid that relaxed it and its own magnetic order. Each cell's atoms are relaxed on a coarse k-mesh, and r²SCAN's change of stress on a fine one corrects for that, except in a magnetic or correlated insulator, or where a strain nearly closes r²SCAN's gap. The moduli are Hill's means at 0 K. The DFT code relaxes the crystal and each strained cell's atoms, and gives the stresses. Our own scripts combine them and fit the constants."}, "caution": "Some of these results are doubtful; see the notes after them.", "values": {"bulk_modulus_in_GPa": 136, "shear_modulus_in_GPa": 47, "Young's_modulus_in_GPa": 127}, "structure": {"cell": {"a": 5.578, "b": 2.849, "c": 5.824, "beta": 104}, "sites": [["Cu", "2a", 0, 0, 0], ["Mn", "2d", 0, 0.5, 0.5], ["O", "4i", 0.0915, 0, 0.3217]], "relaxed_in": "HSEsol", "starting_structure": "a calculated one from the Materials Project"}, "notes_on_the_results": {"notes": ["The DFT code strained the relaxed crystal in HSEsol. Its stresses aren't corrected for its coarse k-mesh, since r²SCAN may not hold this insulator's state.", "Elastic constants in GPa (atoms relaxed under strains of about 1%, x along a and y in the plane of a and b, averaged over magnetic domains): C₁₁ = 138, C₁₂ = 60.7, C₁₃ = 90.3, C₂₂ = 302, C₂₃ = 116, C₃₃ = 420, C₄₄ = 28.0, C₅₅ = 17.4, C₆₆ = 50.1, C₁₅ = 0.6, C₂₅ = 0.0, C₃₅ = 2.0, C₄₆ = −2.8.", "A polycrystal, by Hill's mean: bulk modulus 136 GPa, shear modulus 47.3 GPa, Young's modulus 127 GPa, Poisson's ratio 0.34. The crystal is so anisotropic that the mean is only a rough guide, since Reuss's and Voigt's bounds put the shear modulus between 36.0 and 58.7 GPa."]}, "run_times": {"this_calculation": ["HSEsol relaxation in a fixed cell for the elastic constants, 13 runs (8 atoms, 64 k-points, spin-polarised): from 49 s (1 step) to 6.8 min (5 steps) on 16 vCPUs, summing to 51 min."]}}